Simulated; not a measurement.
{"formula": "PdAuTe4", "space_group": "P2/m", "property": "Bader charges", "method": {"name": "r²SCAN+rVV10, with Bader's analysis of the density", "program": "our DFT code", "known_error": "In our tests on over 100 crystals, our DFT code's and VASP's mean charges of an element differed by 0.01 e in the median, and by about 0.3 e at most, in perchlorates, where our DFT code's match a calculation with all the electrons."}, "notes": ["A Bader charge is not an oxidation state: in a salt it's usually smaller, and in an alloy it also counts how the atoms share the space.", "Our own script averages the atoms' charges, and gives any maximum of the density on a bond between two like atoms of a non-metal or metalloid to those atoms.", "Electrons between the atoms, as in an electride, count as an atom's unless the density has a maximum there.", "The values leave out spin–orbit coupling."], "structure": {"cell": {"a": 5.174, "b": 4.092, "c": 7.32, "beta": 89.75}, "sites": [["Pd", "1a", 0, 0, 0], ["Au", "1f", 0, 0.5, 0.5], ["Te", "2m", 0.2536, 0, 0.6723], ["Te", "2n", 0.294, 0.5, 0.1332]], "relaxed_in": "r²SCAN+rVV10", "starting_structure": "a calculated one, made by putting other elements into a structure from the Materials Project or the Crystallography Open Database and relaxing it with the learned potential PET-OMat"}, "values": {"mean_charges_e": {"Pd": -0.14, "Au": -0.28, "Te": 0.11}, "mean_basin_volumes_Å3": {"Pd": 18.4, "Au": 23.2, "Te": 28.3}}, "ground_state": {"method": "r²SCAN+rVV10", "program": "our DFT code", "energy_above_hull_meV_per_atom": 3, "magnetic_order": "none"}, "run_times": {"this_property": ["Our DFT code, r²SCAN+rVV10 single point with Bader charges (6 atoms, 560 k-points): 11 s on 16 vCPUs (AMD EPYC)."]}}